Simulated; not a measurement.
{"formula": "Zn3V4(PO4)6", "space_group": "P-1", "property": "a calculation that gave no result", "of": {"calculation": "magnetocrystalline anisotropy", "settings": {"functional": "r2SCAN", "self-consistent": false}}, "method": {"name": "magnetocrystalline anisotropy, for the crystal as relaxed in r²SCAN+U (U = 1 eV on V)", "program": "dft"}, "notes": ["The remaining notes are on the crystal's structure and ground state.", "In our tests on oxides, the gap in r²SCAN with a U missed measured ones by 0.5 eV on average, and was about as often too wide as too narrow.", "r²SCAN+U can choose the wrong magnetic order, or give one to a crystal that really has none."], "structure": {"cell": {"a": 6.366, "b": 7.861, "c": 9.366, "alpha": 105.64, "beta": 108.58, "gamma": 101.09}, "sites": [["Zn", "1a", 0, 0, 0], ["Zn", "2i", 0.2831, 0.8129, 0.293], ["V", "2i", 0.0444, 0.7148, 0.5223], ["V", "2i", 0.3894, 0.4618, 0.1143], ["P", "2i", 0.0867, 0.5917, 0.8337], ["P", "2i", 0.2277, 0.1437, 0.7683], ["P", "2i", 0.3964, 0.2305, 0.3676], ["O", "2i", 0.0164, 0.1795, 0.6571], ["O", "2i", 0.0628, 0.5416, 0.6548], ["O", "2i", 0.1035, 0.7885, 0.9129], ["O", "2i", 0.1238, 0.5407, 0.1626], ["O", "2i", 0.2151, 0.9428, 0.708], ["O", "2i", 0.2286, 0.201, 0.9409], ["O", "2i", 0.2454, 0.2789, 0.4602], ["O", "2i", 0.2754, 0.0343, 0.2374], ["O", "2i", 0.3075, 0.5427, 0.9197], ["O", "2i", 0.3688, 0.762, 0.5059], ["O", "2i", 0.449, 0.3642, 0.2833], ["O", "2i", 0.4558, 0.2645, 0.7705]], "relaxed_in": "r²SCAN+U (U = 1 eV on V)", "starting_structure": "a measured one from the Crystallography Open Database"}, "ground_state": {"method": "r²SCAN+U", "program": "dft", "energy_above_hull_meV_per_atom": 0, "magnetic_order": "antiferromagnetic"}, "notes_on_the_results": {"notes": ["The anisotropy is not settled, since the spins' response to spin–orbit coupling comes out unstable. An unstable response may be the method's fault, or the calculated collinear order may be no minimum."]}, "run_times": {"this_calculation": ["r²SCAN single point with force-theorem magnetic anisotropy, stopped by an error, 2 runs (74 atoms, 16 k-points, spin-polarised): 3.7 to 4.7 min each on 16 vCPUs (AMD EPYC).", "r²SCAN single point with force-theorem magnetic anisotropy, stopped by an error (74 atoms, 16 k-points, spin-polarised): 3.6 min on 32 vCPUs (AMD EPYC).", "Together these used 4.2 vCPU-hours."]}}